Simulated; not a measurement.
{"formula": "PuRhBi", "space_group": "Pnma", "property": "magnetic ground state among collinear orders", "method": {"name": "r²SCAN", "program": "dft", "known_error": "On compounds of Ce, Yb and the actinides in our tests, it told rightly whether a magnet has a net moment or is an antiferromagnet in 29 of 41, and gave moments to 30 of 43 that have no magnetic order."}, "notes": ["The moments are spins alone, and a site's is that within a sphere whose radius is about 0.4 of its atom's shortest bond.", "The values with spin–orbit coupling rest on a further run, with no atom moved and the spins started along c. All the others leave it out. A small change in an actinide's spin doesn't show that the coupling matters little.", "A partly filled 5f shell has several states in r²SCAN, and a calculation can end in one that is up to 0.1 eV per atom above the lowest, with another gap and another ranking of the magnetic orders. In our tests, r²SCAN's volumes for metals with moments on plutonium ran from 6% too small to 10% too large.", "The moments on plutonium are the spins alone, without the orbital moment, which opposes the spin and is usually as large or larger. The real moments on plutonium, and their order, may be quite different, and in many such metals they vanish. With five 5f electrons plutonium's real moment is about 1 μB at most, and with six it is zero, so a larger spin here doesn't mean a larger real moment.", "The fillings of the 5f orbitals in these states weren't compared, so some of the difference between them may not be a coupling of the spins.", "DFT can miss strong correlation in the 5f bands of plutonium, so the real states at the Fermi level may be quite different.", "r²SCAN can give a metal moments that are too large, or that the real one lacks, and can choose the wrong order."], "caution": "Some of these results are doubtful; see the notes after them.", "values": {"magnetic_order": "antiferromagnetic", "kind_of_order_is_decided_in_this_method": true, "net_moment_μB_per_formula_unit": 0.0, "site_moments_μB": {"Pu": [4.85, -4.85], "Rh": [0.24, -0.24, 0.18, -0.18], "Bi": [0.03, -0.03]}, "with_spin_orbit": {"sizes_of_spin_moments_μB": {"Pu": 4.62, "Rh": 0.21}}, "without_it_on_the_same_k_points": {"sizes_of_spin_moments_μB": {"Pu": 4.84, "Rh": 0.21}}, "list_of_orders": [{"order": "the ground state's order (spins opposed in half of the Pu–Pu pairs at 3.77 Å and none at 3.91 Å)", "energy_meV_per_magnetic_atom": -49}, {"order": "spins opposed in none of the Pu–Pu pairs at 3.77 Å and half at 3.91 Å", "energy_meV_per_magnetic_atom": -44}, {"order": "spins opposed in none of the Pu–Pu pairs at 3.77 Å and all at 3.91 Å", "energy_meV_per_magnetic_atom": -38}, {"order": "spins opposed in half of the Pu–Pu pairs at 3.77 Å and half at 3.91 Å", "energy_meV_per_magnetic_atom": -36}, {"order": "spins opposed in all of the Pu–Pu pairs at 3.77 Å and none at 3.91 Å", "energy_meV_per_magnetic_atom": -21}, {"order": "parallel spins", "energy_meV_per_magnetic_atom": 0}]}, "structure": {"cell": {"a": 7.371, "b": 4.838, "c": 7.814}, "sites": [["Pu", "4c", 0.0159, 0.25, 0.1929], ["Rh", "4c", 0.2817, 0.25, 0.9325], ["Bi", "4c", 0.1785, 0.25, 0.5938]], "relaxed_in": "r²SCAN", "starting_structure": "a calculated one, made by putting other elements into a structure from the Materials Project or the Crystallography Open Database and relaxing it with the learned potential PET-OMat"}, "ground_state": {"method": "r²SCAN", "program": "dft", "energy_above_hull_meV_per_atom": 0}, "notes_on_the_results": {"notes": ["By their coarse meshes of k-points, the list's energies can be several meV off.", "Spins are opposed in half of the Pu–Pu pairs at 3.79 Å and in none at 3.87 Å. The spins form (101) layers 2.1 to 3.3 Å apart, two up and two down.", "This is the lowest state found from ten collinear starts. The list's distances and energies, per Pu, are from rougher runs with fewer k-points, on the structure relaxed from parallel spins. With the two compared states relaxed and with the full k-points, this state lies 56 meV per Pu below parallel spins. The list leaves out further states, from −22 up.", "In its magnetic order, a distortion strains the crystal by up to 0.2% and shifts atoms by up to 0.01 Å, which is averaged out in the structure that is given."]}}